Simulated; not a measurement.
{"formula": "Ca2YHfBi4", "space_group": "P2/m", "property": "relaxed structure and formation energy", "method": {"name": "r²SCAN+rVV10", "program": "dft"}, "notes": ["A learned potential took the relaxation's first steps, and DFT finished it. No distortion of lower symmetry was looked for, except any that an order of spins or orbitals brings, so the crystal may be unstable against one.", "The values with spin–orbit coupling rest on a further run, with no atom moved. All the others leave it out.", "The hull is built from a list of measured and predicted phases of these elements, in the same method. Most of those were relaxed by a learned potential and then loosely by DFT, which in a few left the potential's cell as it was.", "In our tests the cohesive energies of 22 transition metals missed by 0.4 eV per atom on average, and a compound carries its elements' errors in proportion.", "Without spin–orbit coupling, which lowers free atoms of Tl, Pb, Bi and Po, the cohesive energy is too high.", "The states at the Fermi level are averaged over about 0.1 eV.", "A label such as Ca1 counts that element's sites, in the structure's order.", "Our list of phases has no other structure of this formula, so none was compared."], "values": {"formation_energy_eV_per_atom": -0.81, "energy_above_hull_meV_per_atom": 26, "cohesive_energy_eV_per_atom": 4.02, "band_gap_eV": 0.0, "states_at_fermi_level_per_eV_per_atom": 0.28, "unenhanced_sommerfeld_coefficient_mJ_per_K2_per_mol_of_atoms": 0.65, "density_g_per_cm3": 7.97, "volume_Å3_per_atom": 30.83, "magnetic_order": "none", "formation_energy_with_spin_orbit_eV_per_atom": -0.819, "band_gap_with_spin_orbit_eV": 0.0, "states_at_fermi_level_with_spin_orbit_per_eV_per_atom": 0.25, "dimensions_of_bonding": 3, "is_polar": false, "nearest_neighbours_Å": {"Hf–Bi": 3.0, "Y–Bi": 3.11, "Ca–Bi": 3.16}, "neighbours": {"Ca1": "6 Bi at 3.27 Å [octahedron, angles 83 to 97°]", "Ca2": "6 Bi (2 at 3.16 and 4 at 3.17 Å) [octahedron, angles 84 to 96°]", "Y": "6 Bi (4 at 3.11 and 2 at 3.12 Å) [octahedron, angles 87 to 93°]", "Hf": "6 Bi (2 at 3.00 and 4 at 3.01 Å) [octahedron]", "Bi1": "1 Hf at 3.00 Å, 2 Y at 3.11 Å and 3 Ca (2 at 3.17 and 1 at 3.27 Å)", "Bi2": "2 Hf at 3.01 Å, 1 Y at 3.12 Å and 3 Ca (1 at 3.16 and 2 at 3.27 Å)"}, "lowest_mixture_of_other_formulas": [{"formula": "CaHfBi2", "space_group": "R-3m", "share_of_atoms": 0.5, "formation_energy_eV_per_atom": -0.634, "structure_is_by_analogy": true}, {"formula": "YBi", "space_group": "Fm-3m", "share_of_atoms": 0.25, "formation_energy_eV_per_atom": -1.141, "structure_is_from": "the Materials Project"}, {"formula": "Ca11Bi10", "space_group": "I4/mmm", "share_of_atoms": 0.219, "formation_energy_eV_per_atom": -0.98, "structure_is_from": "the Materials Project"}, {"formula": "CaBi2", "space_group": "Cmcm", "share_of_atoms": 0.031, "formation_energy_eV_per_atom": -0.641, "structure_is_from": "the Materials Project"}], "energy_above_that_mixture_meV_per_atom": 26}, "structure": {"cell": {"a": 7.583, "b": 4.346, "c": 7.883, "beta": 108.34}, "sites": [["Ca", "1a", 0, 0, 0], ["Ca", "1e", 0.5, 0.5, 0], ["Y", "1f", 0, 0.5, 0.5], ["Hf", "1g", 0.5, 0, 0.5], ["Bi", "2m", 0.2569, 0, 0.7356], ["Bi", "2n", 0.2682, 0.5, 0.2708]], "relaxed_in": "r²SCAN+rVV10", "before_relaxation": {"source": "a calculated one from the Alexandria database", "space_group": "P2/m", "cell": {"a": 7.656, "b": 4.387, "c": 7.97, "beta": 108.35}, "sites": [["Ca", "1a", 0, 0, 0], ["Ca", "1e", 0.5, 0.5, 0], ["Y", "1f", 0, 0.5, 0.5], ["Hf", "1g", 0.5, 0, 0.5], ["Bi", "2m", 0.2571, 0, 0.7351], ["Bi", "2n", 0.2689, 0.5, 0.2718]]}}, "notes_on_the_results": {"notes": ["The formation energy is relative to fcc Ca, hcp Y (ferromagnetic in r²SCAN+rVV10, unlike the real metal; the moments lower that metal by about 40 meV per Y atom), hcp Hf and rhombohedral Bi.", "No moments survive from a start with parallel spins."], "on_the_method": {"known_error": "On compounds with a large volume per atom in our tests, it missed measured formation enthalpies by 0.06 eV per atom and volumes by 1.7% on average. Its competing phases and elements may have used any of our builds. Put on one zero, their energies agreed within 0.13 meV per atom in nine of ten, but about one magnetic run in fifty ended in another state."}}, "run_times": {"relaxation_and_ground_state": ["The learned potential PET-MAD, first guess at the structure, which DFT may not use (8 atoms): 14 s on 4 vCPUs (AMD EPYC).", "r²SCAN+rVV10 single point, 2 runs (8 atoms): 15 s (140 k-points, light settings) and 18 s (36 k-points, spin-polarised) on 4 vCPUs (AMD EPYC).", "r²SCAN+rVV10 single point, 2 runs (8 atoms): 9 s (140 k-points, spin-polarised, light settings) and 10 s (384 k-points) on 16 vCPUs (AMD EPYC).", "r²SCAN+rVV10 relaxation (8 atoms, 144 k-points, 4 steps): 10 s on 16 vCPUs (AMD EPYC).", "r²SCAN+rVV10 single point with band energies (8 atoms, 200 k-points, bands at 269 k-points): 17 s on 16 vCPUs (AMD EPYC).", "r²SCAN+rVV10 single point with density of states (8 atoms, 80 k-points, 640-point k-mesh for the density of states): 11 s on 16 vCPUs (AMD EPYC).", "r²SCAN+rVV10+SOC single point with density of states (8 atoms, 80 k-points, 640-point k-mesh for the density of states): 37 s on 16 vCPUs (AMD EPYC).", "Together these used 28 vCPU-minutes."]}}